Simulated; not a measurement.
{"material": "amorphous Ni₆₈Ti₁₂Ta₁₁N₉", "nominal_atomic_percent": {"N": 9.0, "Ni": 68.0, "Ta": 11.0, "Ti": 12.0}, "how_its_cells_were_made": "The learned potential PET-MAD-S 1.6 cooled 6 melts of about 100 atoms (starting temperature 3100 to 3700 K) at 68 to 230 K/ps, with its pressure corrected to DFT's, to 45% of their starting temperature, and then to 300 K in a few ps. VASP, in r²SCAN at one k-point, without spin, then relaxed each glass's atoms and volume at 0 K. Springs keep nitrogen atoms from pairing while a cell is hot, so a real melt might lose that nitrogen as gas. So fast a quench leaves more disorder than a real glass has, and the composition may really crystallise or unmix.", "cell": "Number 5 of 6. One cell's values scatter about the glass's.", "atoms_in_the_cell": {"N": 9, "Ni": 68, "Ta": 11, "Ti": 12}, "structure": {"method": "A learned potential's quench, relaxed in r²SCAN by VASP.", "cubic_cell_side_angstrom": 10.525, "positions_angstrom": {"N": [[10.25, 5.71, 3.85], [5.96, 7.46, 6.58], [8.23, 4.76, 2.11], [7.4, 8.27, 8.62], [8.9, 2.69, 4.7], [0.77, 4.39, 0.24], [3.06, 7.98, 8.83], [7.32, 5.86, 4.62], [5.07, 6.39, 9.84]], "Ni": [[6.31, 4.04, 2.28], [5.07, 1.0, 9.99], [2.37, 5.4, 0.69], [4.51, 3.12, 0.67], [2.38, 0.07, 4.0], [9.15, 7.36, 0.62], [10.52, 3.33, 5.41], [10.28, 5.77, 9.68], [1.98, 3.42, 6.44], [6.54, 0.6, 5.99], [4.58, 0.56, 4.61], [4.22, 2.81, 8.6], [1.22, 0.71, 2.05], [3.86, 4.98, 9.37], [7.9, 5.1, 0.27], [0.99, 9.88, 7.52], [0.07, 9.95, 3.72], [6.28, 3.11, 7.32], [1.18, 4.47, 3.55], [1.79, 6.64, 9.13], [8.28, 2.87, 1.67], [2.26, 2.41, 3.96], [9.82, 3.37, 10.25], [2.28, 7.97, 7.09], [9.72, 1.22, 0.91], [4.75, 0.73, 7.5], [2.12, 8.84, 2.5], [5.82, 9.4, 8.93], [3.33, 4.21, 2.45], [6.23, 5.11, 8.96], [2.83, 1.7, 10.3], [2.52, 5.53, 7.21], [5.99, 4.21, 4.92], [10.12, 1.95, 3.39], [2.37, 9.86, 0.45], [5.09, 9.12, 6.21], [8.32, 6.57, 8.57], [6.19, 7.48, 4.63], [8.86, 6.86, 5.37], [0.12, 7.5, 3.22], [7.45, 0.53, 0.26], [6.08, 1.54, 1.83], [4.01, 8.79, 4.03], [8.41, 4.15, 8.43], [10.33, 7.38, 7.59], [8.32, 0.41, 2.6], [8.9, 1.62, 9.16], [5.22, 9.66, 0.83], [1.1, 7.39, 0.9], [2.35, 1.43, 7.76], [0.51, 8.67, 9.59], [5.22, 7.79, 2.24], [3.26, 4.59, 4.84], [10.49, 4.9, 7.4], [4.92, 5.75, 3.5], [9.33, 0.13, 7.32], [1.76, 8.44, 4.84], [10.08, 8.9, 5.79], [4.62, 4.71, 6.95], [6.95, 0.84, 8.3], [8.5, 8.64, 3.76], [4.92, 5.59, 1.06], [4.63, 2.71, 3.47], [7.52, 8.89, 1.46], [8.7, 0.21, 4.98], [0.13, 2.44, 7.74], [3.65, 6.87, 5.39], [2.96, 10.18, 6.2]], "Ta": [[8.73, 9.49, 9.42], [7.62, 8.78, 6.61], [8.44, 2.34, 6.68], [7.0, 2.08, 4.06], [1.78, 3.79, 9.04], [0.69, 0.76, 9.62], [6.79, 2.84, 9.97], [6.29, 9.74, 3.5], [3.76, 0.8, 2.05], [0.88, 6.23, 5.53], [10.2, 5.36, 1.71]], "Ti": [[6.65, 7.42, 10.32], [6.93, 5.74, 6.63], [8.63, 4.53, 4.04], [2.77, 6.58, 2.96], [7.27, 6.55, 2.58], [4.16, 2.48, 5.93], [0.82, 0.97, 5.67], [1.39, 2.94, 1.47], [3.64, 7.64, 0.19], [4.56, 7.06, 7.97], [3.31, 9.88, 8.78], [10.18, 9.35, 1.45]]}}, "density": {"method": "The volume that VASP's r²SCAN gave after the learned potential's quench.", "known_error": "Against 31 measured amorphous metals it was 3% high on average, and its root-mean-square error in a change was 9%.", "g_per_cm3": 9.52}, "resistivity": {"method": "Calculated by the Kubo–Greenwood formula, in r²SCAN without spin, by our plane-wave PAW DFT code, at 500 eV on a shifted 3×3×3 mesh. The formula's delta function is broadened to a half-width of 0.1 eV at 1/e of its height. The conductivity is averaged over the axes. The structure is VASP's relaxed one, with no thermal motion, so the temperature enters only by the Fermi function. Spin–orbit coupling, localisation beyond the cell, and a real sample's impurities, voids and surfaces are left out.", "known_error": "It narrowly missed our bar on 93 measured amorphous metals with under 40% of Mn, Fe and Co. It was about 10% low on average, and the root-mean-square error of the logarithm was 26% (32% among films), against 53% for one constant. By a split made afterwards, the 71 that are based on transition metals give 21% against 28%, with 83% of clearly different pairs in the right order, where our bar is 85%. All ten that measure over 300 µΩ cm came out at 0.4 to 0.7 of that. Only one of the 93 held nitrogen, and none was a boride or phosphide of an early transition metal.", "cautions": ["Some of these results are doubtful; see the notes after them."], "at_300_k_microohm_cm": 180.0, "at_other_broadenings_microohm_cm": {"0.05 eV": 192.0, "0.2 eV": 175.0, "0.4 eV": 163.0}, "notes_on_the_results": {"cautions": ["In this cell, the program found no broadening at which the conductivity is level at 300 K.", "Among the checked alloys that were calculated at 100 to 200 µΩ cm, one constant did as well as this method (22%), so a small difference from another such alloy may not be real."]}}, "density_of_states": {"method": "Our sums over the same levels, in r²SCAN without spin, by our plane-wave PAW DFT code, each broadened by exp(−x²/s²) with s = 0.15 eV, and counting both spins.", "known_error": "It wasn't checked against measurements. A measured Sommerfeld coefficient is larger than the bare one, by the electrons' coupling to vibrations and spins.", "at_the_fermi_level_per_ev_and_atom": 0.73}, "run_times": ["r²SCAN ground state and Kubo–Greenwood sums in our DFT code (100 atoms): 248 s on 16 vCPUs (AMD EPYC)."]}